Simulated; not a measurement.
{"series": "On MgF₂(110), one Mg atom takes one Cl after another", "what_changes": "their number", "about": "These values are gathered from the members' own records, and the series may have further members that aren't given here. A pair of members is compared in the methods that have both. The methods disagree on it if two put it in opposite orders, each by more than any stated margin, and it's otherwise too close to tell if one is within that margin. Signs are counted likewise. A percentage is null where the mean size is within the margin. Agreement between methods doesn't show that they're right.", "quantities": [{"quantity": "the energy of the whole removal from this site, in eV", "methods_and_checks": ["A model of a step in thermal atomic layer etching. Materials and reagents are varied systematically, so this pair needn't be a known or workable etch. Each value is the energy of its equation's right side less the left, so a large positive one is a very unfavourable step. What isn't in square brackets is a gas. Each gas is the one written molecule, though some would condense or form dimers, as those of Al and Ga do strongly. Plane-wave PAW DFT, with no zero-point terms. Learned potentials proposed the structures, r²SCAN+rVV10 converged them, and any other method is a single point on those. RPBE has no dispersion term, so can put a state that dispersion binds, as it does a large adsorbed molecule, far too high. This sort missed our check against the temperatures at which chlorosilanes and TiCl₄ begin to etch fluoride powders, which tests only an order. Over 17 cases, the energy of an atom's whole removal from one flat face in r²SCAN+rVV10 put 28 of 38 like pairs (74%) in the measured order, where the mark was 75% and chance gives 50%. Those cases rest on seven slabs, and no other ligand or sort of surface was tested. With two or more ligands on the atom, one search alone can miss a far lower form. "], "members": [{"member": "1", "note": "[surface] + HCl → [vacancy] + MgFCl + HF. In r²SCAN+rVV10 the vacancy can heal by 1.0 eV.", "r²SCAN+rVV10": 6.0, "HSE06-D3(BJ)": 5.69, "rev-vdW-DF2": 5.28, "RPBE": 4.19, "ωB97M-V": 5.74}, {"member": "2", "note": "[surface] + 2 HCl → [vacancy] + MgCl₂ + 2 HF. In r²SCAN+rVV10 the vacancy can heal by 1.0 eV.", "r²SCAN+rVV10": 5.79, "HSE06-D3(BJ)": 5.43, "rev-vdW-DF2": 5.15, "RPBE": 4.03, "ωB97M-V": 5.54}], "agreement": {"margin": 0.03, "all methods but RPBE": {"on_each_member's_sign": {"agree": 2, "disagree": 0}, "on_each_pair's_order": {"agree": 1, "disagree": 0}}, "all methods": {"on_each_member's_sign": {"agree": 2, "disagree": 0}, "on_each_pair's_order": {"agree": 1, "disagree": 0}}, "HSE06-D3(BJ) against r²SCAN+rVV10": {"on_each_member's_sign": {"agree": 2, "disagree": 0}, "on_each_pair's_order": {"agree": 1, "disagree": 0}, "mean_difference": -0.335, "mean_absolute_difference_as_percent_of_the_mean_size": 5.7, "mean_absolute_difference_in_changes_between_members_as_percent_of_their_mean_size": 23.8}, "rev-vdW-DF2 against r²SCAN+rVV10": {"on_each_member's_sign": {"agree": 2, "disagree": 0}, "on_each_pair's_order": {"agree": 1, "disagree": 0}, "mean_difference": -0.68, "mean_absolute_difference_as_percent_of_the_mean_size": 11.5, "mean_absolute_difference_in_changes_between_members_as_percent_of_their_mean_size": 38.1}, "ωB97M-V against r²SCAN+rVV10": {"on_each_member's_sign": {"agree": 2, "disagree": 0}, "on_each_pair's_order": {"agree": 1, "disagree": 0}, "mean_difference": -0.255, "mean_absolute_difference_as_percent_of_the_mean_size": 4.3, "mean_absolute_difference_in_changes_between_members_as_percent_of_their_mean_size": 4.8}, "RPBE against r²SCAN+rVV10": {"on_each_member's_sign": {"agree": 2, "disagree": 0}, "on_each_pair's_order": {"agree": 1, "disagree": 0}, "mean_difference": -1.78, "mean_absolute_difference_as_percent_of_the_mean_size": 30.3, "mean_absolute_difference_in_changes_between_members_as_percent_of_their_mean_size": 23.8}}}, {"quantity": "the energy of the whole removal from the bulk crystal, in eV", "methods_and_checks": ["A model of a step in thermal atomic layer etching. Materials and reagents are varied systematically, so this pair needn't be a known or workable etch. Each value is the energy of its equation's right side less the left, so a large positive one is a very unfavourable step. What isn't in square brackets is a gas. Each gas is the one written molecule, though some would condense or form dimers, as those of Al and Ga do strongly. Plane-wave PAW DFT, with no zero-point terms. Learned potentials proposed the structures, r²SCAN+rVV10 converged them, and any other method is a single point on those. RPBE has no dispersion term, so can put a state that dispersion binds, as it does a large adsorbed molecule, far too high. This sort missed our check against the temperatures at which chlorosilanes and TiCl₄ begin to etch fluoride powders, which tests only an order. Over 17 cases, the energy of an atom's whole removal from one flat face in r²SCAN+rVV10 put 28 of 38 like pairs (74%) in the measured order, where the mark was 75% and chance gives 50%. Those cases rest on seven slabs, and no other ligand or sort of surface was tested. With two or more ligands on the atom, one search alone can miss a far lower form. "], "members": [{"member": "1", "note": "[Mg's share of the crystal] + HCl → MgFCl + HF.", "r²SCAN+rVV10": 4.16, "HSE06-D3(BJ)": 3.97, "rev-vdW-DF2": 3.68, "RPBE": 2.86, "ωB97M-V": 3.96}, {"member": "2", "note": "[Mg's share of the crystal] + 2 HCl → MgCl₂ + 2 HF.", "r²SCAN+rVV10": 3.96, "HSE06-D3(BJ)": 3.71, "rev-vdW-DF2": 3.54, "RPBE": 2.69, "ωB97M-V": 3.76}], "agreement": {"margin": 0.03, "all methods but RPBE": {"on_each_member's_sign": {"agree": 2, "disagree": 0}, "on_each_pair's_order": {"agree": 1, "disagree": 0}}, "all methods": {"on_each_member's_sign": {"agree": 2, "disagree": 0}, "on_each_pair's_order": {"agree": 1, "disagree": 0}}, "HSE06-D3(BJ) against r²SCAN+rVV10": {"on_each_member's_sign": {"agree": 2, "disagree": 0}, "on_each_pair's_order": {"agree": 1, "disagree": 0}, "mean_difference": -0.22, "mean_absolute_difference_as_percent_of_the_mean_size": 5.4, "mean_absolute_difference_in_changes_between_members_as_percent_of_their_mean_size": 30.0}, "rev-vdW-DF2 against r²SCAN+rVV10": {"on_each_member's_sign": {"agree": 2, "disagree": 0}, "on_each_pair's_order": {"agree": 1, "disagree": 0}, "mean_difference": -0.45, "mean_absolute_difference_as_percent_of_the_mean_size": 11.1, "mean_absolute_difference_in_changes_between_members_as_percent_of_their_mean_size": 30.0}, "ωB97M-V against r²SCAN+rVV10": {"on_each_member's_sign": {"agree": 2, "disagree": 0}, "on_each_pair's_order": {"agree": 1, "disagree": 0}, "mean_difference": -0.2, "mean_absolute_difference_as_percent_of_the_mean_size": 4.9, "mean_absolute_difference_in_changes_between_members_as_percent_of_their_mean_size": 0.0}, "RPBE against r²SCAN+rVV10": {"on_each_member's_sign": {"agree": 2, "disagree": 0}, "on_each_pair's_order": {"agree": 1, "disagree": 0}, "mean_difference": -1.29, "mean_absolute_difference_as_percent_of_the_mean_size": 31.7, "mean_absolute_difference_in_changes_between_members_as_percent_of_their_mean_size": 15.0}}}, {"quantity": "the energy of the whole removal from this site by that reagent, in eV", "methods_and_checks": ["A model of a step in thermal atomic layer etching. Materials and reagents are varied systematically, so this pair needn't be a known or workable etch. Each value is the energy of its equation's right side less the left, so a large positive one is a very unfavourable step. What isn't in square brackets is a gas. Each gas is the one written molecule, though some would condense or form dimers, as those of Al and Ga do strongly. Plane-wave PAW DFT, with no zero-point terms. Learned potentials proposed the structures, r²SCAN+rVV10 converged them, and any other method is a single point on those. RPBE has no dispersion term, so can put a state that dispersion binds, as it does a large adsorbed molecule, far too high. This sort missed our check against the temperatures at which chlorosilanes and TiCl₄ begin to etch fluoride powders, which tests only an order. Over 17 cases, the energy of an atom's whole removal from one flat face in r²SCAN+rVV10 put 28 of 38 like pairs (74%) in the measured order, where the mark was 75% and chance gives 50%. Those cases rest on seven slabs, and no other ligand or sort of surface was tested. With two or more ligands on the atom, one search alone can miss a far lower form. "], "members": [{"member": "1", "note": "[surface] + SiCl₄ → [vacancy] + MgFCl + SiFCl₃. In r²SCAN+rVV10 the vacancy can heal by 1.0 eV.", "r²SCAN+rVV10": 5.45, "HSE06-D3(BJ)": 5.25, "rev-vdW-DF2": 4.8, "RPBE": 3.73, "ωB97M-V": 5.22}, {"member": "2", "note": "[surface] + 2 SiCl₄ → [vacancy] + MgCl₂ + 2 SiFCl₃. In r²SCAN+rVV10 the vacancy can heal by 1.0 eV.", "r²SCAN+rVV10": 4.71, "HSE06-D3(BJ)": 4.56, "rev-vdW-DF2": 4.19, "RPBE": 3.1, "ωB97M-V": 4.49}], "agreement": {"margin": 0.03, "all methods but RPBE": {"on_each_member's_sign": {"agree": 2, "disagree": 0}, "on_each_pair's_order": {"agree": 1, "disagree": 0}}, "all methods": {"on_each_member's_sign": {"agree": 2, "disagree": 0}, "on_each_pair's_order": {"agree": 1, "disagree": 0}}, "HSE06-D3(BJ) against r²SCAN+rVV10": {"on_each_member's_sign": {"agree": 2, "disagree": 0}, "on_each_pair's_order": {"agree": 1, "disagree": 0}, "mean_difference": -0.175, "mean_absolute_difference_as_percent_of_the_mean_size": 3.4, "mean_absolute_difference_in_changes_between_members_as_percent_of_their_mean_size": 6.8}, "rev-vdW-DF2 against r²SCAN+rVV10": {"on_each_member's_sign": {"agree": 2, "disagree": 0}, "on_each_pair's_order": {"agree": 1, "disagree": 0}, "mean_difference": -0.585, "mean_absolute_difference_as_percent_of_the_mean_size": 11.5, "mean_absolute_difference_in_changes_between_members_as_percent_of_their_mean_size": 17.6}, "ωB97M-V against r²SCAN+rVV10": {"on_each_member's_sign": {"agree": 2, "disagree": 0}, "on_each_pair's_order": {"agree": 1, "disagree": 0}, "mean_difference": -0.225, "mean_absolute_difference_as_percent_of_the_mean_size": 4.4, "mean_absolute_difference_in_changes_between_members_as_percent_of_their_mean_size": 1.4}, "RPBE against r²SCAN+rVV10": {"on_each_member's_sign": {"agree": 2, "disagree": 0}, "on_each_pair's_order": {"agree": 1, "disagree": 0}, "mean_difference": -1.67, "mean_absolute_difference_as_percent_of_the_mean_size": 32.8, "mean_absolute_difference_in_changes_between_members_as_percent_of_their_mean_size": 14.9}}}]}